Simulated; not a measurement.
{"formula": "ScHfAu2Ga2", "space_group": "P-6m2", "property": "surface energy and work function", "of": {"face": "(1 0 -1 2)", "terminations": ["Au, with Au at 0.20 Å and ScHf at 0.52 Å beneath it as cut", "Ga, with Ga at 0.39 Å and ScHf at 0.61 Å beneath it as cut"]}, "method": {"name": "r²SCAN on a slab", "program": "dft", "known_error": "In our r²SCAN tests, work functions were 0.2 eV too low on average and up to 0.7 (37 faces of 16 crystals), and five elements' mean surface energies within 21% of measurement; compounds' are untested."}, "notes": ["The surface stress is rough: in our test on one face of a metal, it went from 0.8 to 1.9 N/m with the mesh and the thickness.", "The cut breaks 6.8 Hf–Au (3.09 Å), 6.8 Hf–Ga (2.88 Å), 6.8 Sc–Au (2.94 Å), 6.8 Sc–Ga (3.16 Å), 4.6 Au–Ga (2.55 Å), 4.6 Sc–Hf (3.29 Å), 2.3 Au–Au (3.02 Å) and 2.3 Ga–Ga (2.77 Å) bonds per nm², for the two new faces together.", "The slab's two sides differ, so its energy and stress are their means, and any pair of numbers is in the order of the terminations.", "The slab is bare and stoichiometric. A learned potential (PET-OMat) chose its cut and starting positions, from which r²SCAN relaxed it, with its middle held. A reconstruction may have been missed, and no other thickness was tried.", "The values leave out spin–orbit coupling."], "structure": {"cell": {"a": 4.371, "c": 6.578}, "sites": [["Sc", "1a", 0, 0, 0], ["Hf", "1b", 0, 0, 0.5], ["Au", "2h", "1/3", "2/3", 0.2296], ["Ga", "2i", "2/3", "1/3", 0.2891]], "relaxed_in": "r²SCAN", "starting_structure": "a calculated one from the Open Quantum Materials Database", "slab": {"atoms": 30, "thickness_A": 12.4, "surface_cell": {"a": 4.37, "b": 10.03, "gamma": 90.0}}}, "values": {"mean_surface_energy_J_per_m2": 1.37, "work_function_eV": [4.16, 4.08], "mean_tensile_surface_stress_averaged_over_directions_N_per_m": 1.5, "outer_atoms_move_out_from_slab_middle_A": [{"Au": -0.18}, {"Ga": -0.34}]}, "ground_state": {"method": "r²SCAN", "program": "dft", "energy_above_hull_meV_per_atom": 20, "magnetic_order": "none"}, "run_times": {"this_property": ["The learned potential PET-OMat, first guess at the structure, which DFT may not use (6 atoms): 8 s on 4 vCPUs (AMD EPYC).", "The learned potential PET-OMat, screening and relaxations of candidate slabs, 3 runs (at most 112 atoms): from 53 s (1 face) to 4.2 min (12 faces) on 16 vCPUs (AMD EPYC), summing to 5.9 min.", "r²SCAN relaxation in a fixed cell, 5 runs (cell with vacuum): from 15 s (12 atoms, 81 k-points, 4 steps) to 87 s (48 atoms, 30 k-points, 8 steps) on 16 vCPUs, summing to 4.5 min.", "r²SCAN single point, 4 runs: from 66 s (12 atoms, 169 k-points, cell with vacuum) to 4.8 min (6 atoms, 2,106 k-points) on 4 vCPUs (Intel Xeon), summing to 9.9 min.", "r²SCAN single point, 6 runs: from 41 s (12 atoms, 1,040 k-points) to 3.6 min (30 atoms, 78 k-points, cell with vacuum) on 16 vCPUs, summing to 9.0 min.", "Together these used 5.8 vCPU-hours.", "These runs were for 5 cuts of its faces together."]}}